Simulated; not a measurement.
{"material": "amorphous Si₃₀Ge₂₉Se₂₂S₁₉", "nominal_atomic_percent": {"Ge": 29.0, "S": 19.0, "Se": 22.0, "Si": 30.0}, "how_its_cells_were_made": "A learned potential (a NEP) cooled 6 melts of about 100 atoms (starting temperature 1200 K) at 0.7 K/ps, under 0.3 GPa, and another, PET-MAD, annealed them. VASP, in r²SCAN+rVV10 without spin, then relaxed each glass's atoms and volume at 0 K. The melts were cooled under a load, which was chosen to bring six trial glasses near their measured densities. So fast a quench leaves more disorder than a real glass has, and the composition may really crystallise or unmix.", "cell": "Number 3 of 6. One cell's values scatter about the glass's.", "atoms_in_the_cell": {"Ge": 29, "S": 19, "Se": 22, "Si": 30}, "structure": {"method": "A learned potential's quench, last relaxed in r²SCAN+rVV10 by our DFT code.", "cubic_cell_side_angstrom": 13.599, "positions_angstrom": {"Ge": [[6.47, 3.9, 3.67], [9.08, 10.98, 9.52], [5.58, 13.05, 2.93], [9.71, 9.65, 7.47], [0.44, 0.0, 5.11], [8.07, 11.1, 6.19], [13.5, 1.52, 7.04], [13.35, 12.6, 13.53], [3.95, 9.48, 7.64], [11.97, 12.4, 5.31], [4.27, 7.28, 6.65], [13.45, 0.56, 9.41], [9.15, 12.68, 0.28], [10.89, 7.52, 7.72], [11.42, 8.42, 10.24], [7.82, 11.96, 2.31], [5.78, 2.05, 6.56], [11.17, 10.96, 10.72], [3.02, 12.38, 11.74], [1.15, 8.78, 11.73], [8.14, 4.93, 5.35], [11.19, 11.44, 13.13], [12.9, 0.84, 11.9], [3.39, 1.29, 11.57], [6.77, 1.21, 4.34], [10.45, 5.9, 5.86], [3.64, 3.29, 6.27], [8.39, 12.93, 4.49], [2.28, 1.04, 9.37]], "S": [[12.17, 4.9, 1.4], [9.61, 8.93, 4.1], [10.48, 2.17, 4.69], [5.81, 10.49, 0.1], [12.79, 9.02, 5.21], [3.6, 0.22, 5.9], [1.3, 1.82, 12.74], [13.27, 4.34, 4.76], [11.16, 4.27, 7.41], [11.61, 11.69, 3.16], [7.58, 3.57, 7.21], [12.44, 8.59, 1.98], [5.01, 5.12, 9.29], [9.77, 5.55, 12.66], [7.77, 13.07, 12.11], [2.83, 4.92, 11.85], [2.72, 10.97, 1.56], [4.53, 3.83, 1.07], [7.93, 9.65, 11.01]], "Se": [[9.43, 0.51, 7.87], [8.44, 5.99, 9.71], [6.76, 6.94, 6.58], [8.99, 8.49, 0.59], [4.66, 9.36, 9.84], [13.03, 4.66, 11.34], [0.22, 8.36, 9.27], [3.43, 7.73, 4.5], [5.69, 1.6, 8.98], [12.42, 7.87, 12.51], [3.15, 3.79, 4.0], [9.92, 2.51, 10.56], [0.46, 1.11, 2.94], [1.99, 6.51, 1.4], [5.5, 6.77, 13.29], [1.48, 4.95, 8.39], [9.83, 1.32, 0.82], [7.95, 4.67, 1.9], [6.47, 8.27, 3.01], [5.6, 10.58, 6.07], [6.81, 3.37, 12.11], [4.73, 0.36, 0.91]], "Si": [[3.6, 5.23, 7.63], [10.15, 0.29, 5.68], [1.13, 3.96, 12.68], [4.89, 9.47, 4.11], [0.89, 11.26, 11.76], [0.98, 3.28, 3.42], [8.71, 4.3, 11.29], [3.8, 11.39, 3.35], [2.18, 11.05, 7.2], [2.4, 12.18, 5.14], [7.79, 12.45, 8.13], [6.84, 5.33, 8.25], [0.11, 10.43, 8.18], [0.7, 4.56, 1.34], [13.22, 11.86, 9.89], [3.64, 5.54, 0.13], [12.02, 3.03, 5.95], [11.57, 9.62, 3.59], [4.92, 11.59, 10.53], [11.93, 10.4, 6.65], [11.5, 4.33, 13.03], [10.96, 2.12, 12.6], [11.19, 9.22, 0.36], [6.33, 4.7, 0.31], [4.12, 11.89, 0.18], [3.33, 13.01, 7.91], [8.31, 9.58, 2.5], [5.55, 12.93, 8.75], [6.76, 11.21, 11.89], [1.85, 2.72, 7.73]]}}, "density": {"method": "The volume that VASP's r²SCAN+rVV10 gave after the learned potential's quench.", "known_error": "It was about 4% under the measured density in 32 chalcogenide glasses and films.", "g_per_cm3": 3.5}, "thermal_conductivity": {"method": "Calculated by the harmonic theory of Allen and Feldman, in r²SCAN+rVV10 without spin, by our plane-wave PAW DFT code. That relaxed the cell's atoms again at its volume, to 0.003 eV/Å, and found its force constants by perturbation theory, at 300 eV and Γ. They were interpolated to 4×4×4 wavevectors, with the long-ranged forces of the Born charges. A mode's diffusivity sums its couplings to the others by the heat flux, and we gave that sum's delta function a Gaussian's standard deviation of 0.63 meV, which is four spacings of the lower half of the modes. The modes have Bose–Einstein statistics, and the structure is frozen at every temperature. Anharmonicity, the long free paths of sound waves, any electrons' heat and a film's interfaces are left out.", "known_error": "It usually reads low, and it failed its check on changes. For about 35 chalcogenide glasses and films at room temperature, it gave a median of about 0.75 of the measured value, and 0.6 to 1.15 for eight in ten. Most bulk selenides read about 0.7, as did Ge₂Sb₂Te₅, the best-measured film, while one laboratory's films and two Te-rich glasses mostly read high. It followed the changes among bulk Ge–Ga–Se glasses, but among like tellurides it did worse than assuming none. Other temperatures are unchecked, and many such glasses soften or crystallise below 600 K.", "at_300_k_w_per_m_k": 0.237, "along_x_y_and_z_at_300_k_w_per_m_k": [0.259, 0.175, 0.278], "by_temperature_w_per_m_k": {"100 K": 0.194, "150 K": 0.217, "200 K": 0.228, "250 K": 0.234, "300 K": 0.237, "400 K": 0.241, "500 K": 0.243, "600 K": 0.244}}, "dielectric_response": {"method": "Perturbation theory in r²SCAN+rVV10 by our DFT code, on one shifted k-point, with the ions' part from the harmonic modes at Γ. One soft mode can dominate that part in a cell.", "known_error": "These weren't checked against measurements, and defect levels in a quenched cell's gap can inflate them. In 99 chalcogenide cells the electronic constant was a median 6% above that of a method in VASP, and the static one 9%. In this cell, the program warned that the k-points may be too few for this response.", "electronic_dielectric_constant": 9.53, "static_dielectric_constant": 12.3, "mean_born_charges_e": {"Ge": 0.7, "S": -1.74, "Se": -1.44, "Si": 1.49}}, "run_times": ["r²SCAN+rVV10 relaxation, perturbation theory with a field and Allen–Feldman sums in our DFT code (100 atoms): 529 s on 16 vCPUs (AMD EPYC)."]}